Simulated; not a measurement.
{"what": "The passage of one Ru atom through monolayer GaSe with one Se vacancy in the upper face.", "series": ["Metals through monolayer GaSe with one Se vacancy in the upper face (the metal changes)", "Ru through openings in monolayer GaSe (the opening changes)", "Ru through sheets with one chalcogen vacancy in the upper face (the sheet changes)"], "method": "Plane-wave PAW DFT in our DFT code, with a smooth cutoff about 450 eV, Gaussian smearing of 0.01 eV, a dipole correction and a search for lower electronic states at each minimum and top. Structures, and every value that names no other method, are from r²SCAN+rVV10 on Γ alone, at its own lattice constant. The values of HSE06+rVV10, rev-vdW-DF2, RPBE are single points at those structures, and not their own minima or saddles. HSE06's rVV10 has our DFT code's own fitted damping. RPBE has no dispersion. Each value under energies includes the change that r²SCAN+rVV10 gave on a Γ-centred 3×3 k-mesh. The periodic cell is neutral, with one guest, and the sheet free-standing, with no substrate, metal film or field. Energies are static, with no zero-point or thermal terms, and with collinear spin and no spin–orbit coupling.", "search": "The learned potential PET-MAD-S 1.6 proposed the structures: it dropped the atom on up to ten spots of each face (or of one, where they're alike) and put it at 16 random places in the sheet, all within 2.8 Å of the defect's middle, and relaxed 5 ways through, of which 3 had their minima relaxed in DFT. The minima and tops given here were then relaxed in r²SCAN+rVV10, with every atom free and the cell fixed, the tops by a climbing elastic band. The atom was also dropped into the widest channel in r²SCAN+rVV10 itself. The path is the lowest over all those hops, which may be joined through copies by symmetry. Hops that looked far lower than the highest weren't climbed. No path was tried on which the atom stays behind in place of one of the sheet's, so a lower route may exist.", "lab_check": "The barriers are unchecked, as we found no measured one for a metal's passage through a known opening. Against related measurements, mostly on supported sheets or bulk crystals, r²SCAN+rVV10 missed two of our marks. Taking a top under the free atom's energy plus 0.3 eV as passable, it gave 4 of 5 reported outcomes (3 of them inferred with DFT's help), but not the only one that was blocked, Au at bilayer silica. For K on graphene it gave a binding 46% (0.46 eV) stronger, and a height just over 7% lower, than those on graphite, against marks of 25% and 7%. It met our marks on 6 bond lengths in graphene's holes (1.2% off on average; 4 are EXAFS fits of N-doped carbon powders) and on adatoms' sites and magnetism (5 of 6 right, but not Co's site).", "known_errors": "The search can miss a lower path or minimum. A second one, with other random starts and twice the effort, moved 5 of 58 random cases' barriers by over 0.1 eV: one down by 0.4 eV (53%), and four up by 8 to 14%. Another learned potential led DFT to a barrier over 0.1 eV lower in 2 of 27 (by 4 to 5%), and to such a deeper minimum in 1 of 28 (by 7% of its binding). Cells about twice as large moved 10 barriers by 0.05 eV on average (1.5% of their mean, but 45% of the smallest), and their binding energies by up to 7%, though the cases that depend most on the k-mesh weren't among them. In 4 cases VASP, on the same structures, differed by up to 0.02 eV in the barrier (at most 8%) and up to 0.13 eV in the binding energy (29% of that one).", "definitions": "A minimum counts if the guest has pulled none of the sheet's atoms from its place and lies within 3.6 Å of the defect's axis, or else only where no other was found. A landing is the lowest such one that an atom dropped from that side relaxed into, which can lie within the sheet, or at which the proposed paths stopped at over 2.9 Å from the middle on that side, if the way from there has the same top. A barrier is the path's top over that landing, so it leaves out the energy to get away again afterwards. The binding energy is the free atom's and the empty sheet's, less that of the deepest minimum that counts, which needn't lie on the path. A height is over the sheet's middle plane, as that lies about the atom. The solid metal is hcp Ru. An atom is out of its place if it has lost over half of its bonds or, except at a landing, if the guest has taken its site. Such exchanges weren't searched for, and can lie much deeper.", "empty_sheet": {"cell": "Ga32Se31", "unstrained_lattice_constant_A": 3.751, "faces_are_alike": false, "widest_straight_channel_radius_to_the_nuclei_A": 2.03, "cell_moment_muB": {"r²SCAN+rVV10": 0.0, "HSE06+rVV10": 0.0, "rev-vdW-DF2": 0.0, "RPBE": 0.0}, "highest_filled_and_lowest_empty_level_from_the_upper_vacuum_eV": {"r²SCAN+rVV10": [-5.81, -3.96], "HSE06+rVV10": [-6.02, -3.8]}, "about": "This is the lowest form that was found from starts near the plain cut. One whose atoms have hopped to other sites could be lower.", "largest_move_as_the_opening_relaxed_A": 0.32}, "free_atom_moment_muB": {"r²SCAN+rVV10": 4.0, "HSE06+rVV10": 4.0, "rev-vdW-DF2": 4.0, "RPBE": 4.0}, "outcome": "A trap lies on the path, out of which the atom has to climb about 5.4 eV in r²SCAN+rVV10, more than the barrier from above. On the way from below the atom meets a trap, out of which it has to climb about 2.3 eV in r²SCAN+rVV10, more than the barrier from that side. The highest hop stays outside the sheet, on one face, so the crossing itself is easier than the barrier. In r²SCAN+rVV10 the cell's moment is 2 μB at the upper landing and 4 at the top, so the barrier assumes that the spin changes freely on the way. In r²SCAN+rVV10 the opening holds the atom 5.7 eV more tightly than the perfect sheet does, so getting away costs more than passing.", "energies": {"barrier_from_above_eV": {"r²SCAN+rVV10": 3.0, "HSE06+rVV10": 2.78, "rev-vdW-DF2": 2.74, "RPBE": 2.67}, "barrier_from_below_eV": {"r²SCAN+rVV10": 0.09, "HSE06+rVV10": 0.11, "rev-vdW-DF2": 0.07, "RPBE": 0.11}, "binding_energy_eV": {"r²SCAN+rVV10": 7.06, "HSE06+rVV10": 6.82, "rev-vdW-DF2": 7.22, "RPBE": 6.14}, "top_over_the_free_atom_eV": {"r²SCAN+rVV10": -1.71, "HSE06+rVV10": -1.6, "rev-vdW-DF2": -1.9, "RPBE": -1.11}, "top_over_the_deepest_minimum_eV": {"r²SCAN+rVV10": 5.35, "HSE06+rVV10": 5.22, "rev-vdW-DF2": 5.32, "RPBE": 5.03}, "deepest_minimum_over_the_solid_metal_eV": {"r²SCAN+rVV10": -0.39}, "top_over_the_solid_metal_eV": {"r²SCAN+rVV10": 4.96}, "deepest_minimum_over_an_adatom_on_the_perfect_sheet_eV": {"r²SCAN+rVV10": -5.66, "HSE06+rVV10": -5.58, "rev-vdW-DF2": -5.36, "RPBE": -5.02}, "top_over_an_adatom_on_the_perfect_sheet_eV": {"r²SCAN+rVV10": -0.31, "HSE06+rVV10": -0.37, "rev-vdW-DF2": -0.03, "RPBE": 0.01}}, "agreement": {"barrier_from_above": "The 4 functionals span 0.33 eV (11% of r²SCAN+rVV10's value), and agree on the sign.", "binding_energy": "The 4 functionals span 1.08 eV (15% of r²SCAN+rVV10's value), and agree on the sign.", "top_over_the_free_atom": "The 4 functionals span 0.79 eV (46% of r²SCAN+rVV10's value), and agree on the sign."}, "landing_from_above": {"height_A": 2.65, "nearest_neighbours_A": {"Ga": [2.43, 2.43, 2.65]}, "guest_hirshfeld_moment_muB": 1.85, "guest_bader_charge_e": -0.09, "largest_move_of_a_sheet_atom_A": 0.31, "cell_moment_muB": {"r²SCAN+rVV10": 2.0, "HSE06+rVV10": 2.0, "rev-vdW-DF2": 2.0, "RPBE": 2.0}, "highest_filled_and_lowest_empty_level_from_the_upper_vacuum_eV": {"r²SCAN+rVV10": [-5.72, -4.48], "HSE06+rVV10": [-6.03, -3.94]}}, "landing_from_below": {"height_A": -3.85, "nearest_neighbours_A": {"Se": [2.56, 2.57, 2.6]}, "guest_hirshfeld_moment_muB": 2.52, "guest_bader_charge_e": 0.45, "largest_move_of_a_sheet_atom_A": 0.5, "cell_moment_muB": {"r²SCAN+rVV10": 4.0, "HSE06+rVV10": 4.0, "rev-vdW-DF2": 2.0, "RPBE": 2.0}, "highest_filled_and_lowest_empty_level_from_the_upper_vacuum_eV": {"r²SCAN+rVV10": [-4.94, -4.42], "HSE06+rVV10": [-5.09, -4.31]}}, "deepest_minimum": {"height_A": 0.1, "nearest_neighbours_A": {"Ga": [2.38, 2.38, 2.38, 2.49, 2.49, 2.49], "Se": [2.64]}, "guest_hirshfeld_moment_muB": 0.0, "guest_bader_charge_e": -0.7, "largest_move_of_a_sheet_atom_A": 0.15, "cell_moment_muB": {"r²SCAN+rVV10": 0.0, "HSE06+rVV10": 0.0, "rev-vdW-DF2": 0.0, "RPBE": 0.0}, "highest_filled_and_lowest_empty_level_from_the_upper_vacuum_eV": {"r²SCAN+rVV10": [-5.5, -4.23], "HSE06+rVV10": [-5.87, -4.02]}}, "top_of_the_path": {"height_A": -3.64, "nearest_neighbours_A": {"Se": [2.47, 2.48, 2.76]}, "guest_hirshfeld_moment_muB": 2.48, "guest_bader_charge_e": 0.42, "largest_move_of_a_sheet_atom_A": 0.54, "cell_moment_muB": {"r²SCAN+rVV10": 4.0, "HSE06+rVV10": 4.0, "rev-vdW-DF2": 2.0, "RPBE": 2.0}, "highest_filled_and_lowest_empty_level_from_the_upper_vacuum_eV": {"r²SCAN+rVV10": [-4.98, -4.5], "HSE06+rVV10": [-5.14, -4.36]}, "energy_of_bending_the_sheet_alone_eV": 0.92}, "path": {"about": "From above to below, in r²SCAN+rVV10, without the finer mesh. Energies count from the landing from above, and the images' include the smearing's entropy.", "steps": [{"minimum_eV": 0.0, "height_A": 2.65, "nearest_neighbours_A": {"Ga": [2.43, 2.43, 2.65]}}, {"hop": "not climbed, as it looked far lower than the highest"}, {"minimum_eV": -2.27, "height_A": 0.1, "nearest_neighbours_A": {"Ga": [2.38, 2.38, 2.38, 2.49, 2.49, 2.49], "Se": [2.64]}}, {"hop": "climbed", "top_eV": 1.88, "images_height_A": [0.1, 0.01, -0.38, -0.85, -1.13, -1.14, -1.11, -1.1, -1.14], "images_eV": [-2.27, -0.71, 1.89, 1.92, 0.5, 0.46, 0.62, 0.75, 0.26], "images_cell_moment_muB": [0, 0, 0, 0, 0, 0, 0, 0, 0], "its_dips_relaxed": [{"minimum_eV": 0.26, "height_A": -1.14, "nearest_neighbours_A": {"Ga": [2.35, 2.38], "Se": [2.41, 2.41, 2.49]}}]}, {"minimum_eV": 0.26, "height_A": -1.14, "nearest_neighbours_A": {"Ga": [2.35, 2.38], "Se": [2.41, 2.41, 2.49]}}, {"hop": "climbed", "top_eV": 2.24, "images_height_A": [-1.14, -1.22, -1.3, -2.0, -2.55, -3.16], "images_eV": [0.26, 0.44, 1.16, 1.93, 2.24, 1.85], "images_cell_moment_muB": [0.0, 0.0, 2.0, 2.0, 2.0, 2.0]}, {"minimum_eV": 1.85, "height_A": -3.16, "nearest_neighbours_A": {"Ga": [2.21], "Se": [2.45, 2.46, 2.49]}}, {"hop": "climbed", "top_eV": 3.12, "images_height_A": [-3.16, -3.24, -3.21, -3.64, -3.85], "images_eV": [1.85, 2.07, 2.3, 3.12, 3.07], "images_cell_moment_muB": [2.0, 2.0, 2.0, 4.0, 4.0]}, {"minimum_eV": 3.07, "height_A": -3.85, "nearest_neighbours_A": {"Se": [2.56, 2.57, 2.6]}}], "crosses_this_far_from_the_axis_A": 0.2}, "structures": {"about": "Cartesian positions in Å, from r²SCAN+rVV10, of the guest and of 24 of the sheet's atoms about its way.", "cell": [[15.003, 0.0, 0.0], [-7.501, 12.993, 0.0], [0.0, 0.0, 19.0]], "empty": ["Ga -1.61 0.93 1.16", "Ga -1.81 1.04 -1.29", "Se 0.00 0.00 -2.59", "Ga -3.73 4.29 1.24", "Se -1.82 3.13 2.33", "Se -1.87 3.25 -2.37", "Ga 0.00 -1.85 1.16", "Ga 0.00 -2.09 -1.29", "Se 1.80 -3.14 2.33", "Se 1.88 -3.25 -2.37", "Ga 1.61 0.93 1.16", "Ga 1.81 1.04 -1.29", "Se 3.62 0.01 2.33", "Se 3.75 -0.01 -2.37", "Ga 0.00 4.33 1.22", "Ga 0.00 4.34 -1.21", "Se 1.82 3.13 2.33", "Se 1.87 3.25 -2.37", "Se -3.62 0.01 2.33", "Se -3.75 -0.01 -2.37", "Ga -3.75 -2.16 1.22", "Ga -3.76 -2.17 -1.21", "Se -1.80 -3.14 2.33", "Se -1.88 -3.25 -2.37"], "landing_from_above": ["Ru 0.00 0.74 2.52", "Ga -1.88 0.94 1.00", "Ga -1.90 1.06 -1.41", "Se 0.00 -0.01 -2.53", "Ga -3.74 4.29 1.25", "Se -1.79 3.08 2.37", "Se -1.89 3.28 -2.44", "Ga 0.00 -1.65 1.37", "Ga 0.00 -2.06 -1.09", "Se 1.84 -3.12 2.37", "Se 1.84 -3.22 -2.29", "Ga 1.88 0.94 1.00", "Ga 1.90 1.06 -1.41", "Se 3.74 0.01 2.34", "Se 3.81 -0.04 -2.47", "Ga 0.00 4.27 1.20", "Ga 0.00 4.30 -1.23", "Se 1.79 3.08 2.37", "Se 1.89 3.28 -2.44", "Se -3.74 0.01 2.34", "Se -3.81 -0.04 -2.47", "Ga -3.77 -2.17 1.22", "Ga -3.77 -2.16 -1.21", "Se -1.84 -3.12 2.37", "Se -1.84 -3.22 -2.29"], "landing_from_below": ["Ru -0.07 2.21 -3.79", "Ga -1.19 0.68 1.29", "Ga -1.77 0.94 -1.09", "Se 0.06 -0.02 -2.52", "Ga -3.68 4.27 1.27", "Se -1.80 3.12 2.35", "Se -1.80 3.20 -2.19", "Ga -0.21 -1.92 1.15", "Ga -0.03 -2.29 -1.31", "Se 1.72 -3.12 2.26", "Se 1.90 -3.28 -2.47", "Ga 1.51 1.11 1.28", "Ga 1.87 1.02 -1.17", "Se 3.58 0.05 2.32", "Se 3.76 0.02 -2.40", "Ga -0.01 4.40 1.37", "Ga 0.02 4.43 -1.05", "Se 1.89 3.29 2.43", "Se 1.80 3.24 -2.32", "Se -3.55 -0.01 2.33", "Se -3.69 0.00 -2.33", "Ga -3.76 -2.16 1.23", "Ga -3.75 -2.19 -1.21", "Se -1.89 -3.28 2.35", "Se -1.94 -3.29 -2.48"], "deepest_minimum": ["Ru 0.00 0.00 -0.10", "Ga -1.70 0.98 1.25", "Ga -1.84 1.06 -1.40", "Se 0.00 0.00 -2.74", "Ga -3.75 4.31 1.24", "Se -1.86 3.19 2.38", "Se -1.90 3.28 -2.41", "Ga 0.00 -1.96 1.25", "Ga 0.00 -2.12 -1.40", "Se 1.83 -3.20 2.38", "Se 1.90 -3.28 -2.41", "Ga 1.70 0.98 1.25", "Ga 1.84 1.06 -1.40", "Se 3.69 0.02 2.38", "Se 3.79 0.00 -2.41", "Ga 0.00 4.29 1.23", "Ga 0.00 4.30 -1.21", "Se 1.86 3.19 2.38", "Se 1.90 3.29 -2.41", "Se -3.69 0.02 2.38", "Se -3.79 0.00 -2.41", "Ga -3.71 -2.14 1.23", "Ga -3.73 -2.15 -1.21", "Se -1.83 -3.20 2.38", "Se -1.90 -3.28 -2.41"], "top_of_the_path": ["Ru -0.45 1.98 -3.60", "Ga -1.15 0.66 1.21", "Ga -1.72 0.94 -1.17", "Se 0.21 -0.15 -2.53", "Ga -3.71 4.30 1.30", "Se -1.80 3.12 2.28", "Se -1.86 3.33 -2.08", "Ga -0.22 -1.95 1.16", "Ga -0.05 -2.34 -1.27", "Se 1.72 -3.12 2.28", "Se 1.89 -3.29 -2.44", "Ga 1.54 1.13 1.25", "Ga 1.93 1.03 -1.19", "Se 3.58 0.06 2.31", "Se 3.82 0.01 -2.40", "Ga 0.01 4.41 1.36", "Ga 0.06 4.46 -1.06", "Se 1.88 3.28 2.45", "Se 1.72 3.21 -2.40", "Se -3.51 0.00 2.29", "Se -3.66 0.01 -2.37", "Ga -3.75 -2.16 1.21", "Ga -3.75 -2.18 -1.23", "Se -1.91 -3.29 2.36", "Se -1.95 -3.31 -2.48"]}, "run_times": ["relaxation with r²SCAN+rVV10 in our DFT code (4 atoms): 10 s on 8 vCPUs (AMD EPYC).", "starting structures, relaxed by the learned potential PET-MAD-S 1.6 (63 atoms): 33 s on 4 vCPUs (AMD EPYC).", "r²SCAN+rVV10 relaxations in our DFT code, with searches for lower electronic states, 34 runs (63 to 64 atoms): 45 to 526 s each on 16 vCPUs (AMD EPYC, Intel Xeon).", "a search for resting places and paths, by the learned potential PET-MAD-S 1.6 (64 atoms): 1,449 s on 8 vCPUs (AMD EPYC).", "r²SCAN+rVV10 climbing elastic band in our DFT code, with a search for lower electronic states at its top, 12 runs (64 atoms): 847 to 4,526 s each on 16 vCPUs (AMD EPYC).", "single points in our DFT code, with searches for lower electronic states, by r²SCAN+rVV10, rev-vdW-DF2, RPBE, 6 runs (1 to 64 atoms): 30 to 1,099 s each on 16 vCPUs (AMD EPYC).", "HSE06+rVV10 single point in our DFT code, started from r²SCAN+rVV10's, with searches for lower electronic states, 6 runs (1 to 64 atoms): 26 to 48 s each on one H200.", "single points in our DFT code, with searches for lower electronic states, by r²SCAN+rVV10 (63 atoms): 49 s on 16 vCPUs (AMD EPYC).", "r²SCAN+rVV10 relaxation of the solid metal in our DFT code (2 atoms): 10 s on 8 vCPUs (AMD EPYC)."]}